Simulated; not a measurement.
{"formula": "CdB5O7F3", "space_group": "Cmc2_1", "property": "refractive index and optical absorption", "method": {"name": "r²SCAN by independent particles, moved to HSE06's gap, without excitons, local fields, phonons or spin–orbit coupling", "program": "dft", "known_error": "In our tests on 54 crystals with direct gaps over 1.2 eV, it missed the refractive index measured below the gap by 3% on average, while Abbe numbers were about a quarter too high, and absorption near the edge was often only half the measured."}, "notes": ["The onsets share the error of HSE06's gap. In our tests on 19 crystals other than halides to which it gave over 6 eV, HSE06 missed the measured gap, mostly an edge of absorption, by 0.65 eV on average, and was usually too narrow.", "The remaining notes are on the crystal's structure and ground state.", "The gap in r²SCAN is typically 20 to 30% too narrow, by our tests."], "structure": {"cell": {"a": 9.914, "b": 8.341, "c": 7.779}, "sites": [["Cd", "4a", 0, 0.2339, 0], ["B", "4a", 0, 0.1746, 0.3861], ["B", "8b", 0.1326, 0.369, 0.5853], ["B", "8b", 0.2354, 0.2342, 0.3323], ["O", "4a", 0, 0.3194, 0.504], ["O", "8b", 0.1157, 0.1726, 0.2766], ["O", "8b", 0.1437, 0.2962, 0.7543], ["O", "8b", 0.2431, 0.3258, 0.476], ["F", "4a", 0, 0.0378, 0.4976], ["F", "8b", 0.1299, 0.4614, 0.1021]], "relaxed_in": "r²SCAN", "starting_structure": "a guess, made by putting other elements into another crystal's structure, and relaxing or resizing it with learned potentials"}, "values": {"refractive_index_at_long_wavelengths": 1.57, "electronic_permittivity": 2.45, "refractive_index_at_589_nm": 1.58, "refractive_index_at_589_nm_by_polarisation": {"along a": 1.6, "along b": 1.54, "along c": 1.58}, "birefringence_at_long_wavelengths": 0.063, "birefringence_at_589_nm": 0.066, "abbe_number": 86, "onset_of_direct_absorption_at_1_per_μm_eV": 7.09, "onset_above_band_gap_eV": 0.51, "onset_of_direct_absorption_at_10_per_μm_eV": 7.49, "direct_absorption_at_589_nm_per_μm": 0, "efficiency_of_an_ideal_solar_cell_0.5_μm_thick_by_direct_absorption_percent": 0.0}, "ground_state": {"method": "r²SCAN", "program": "dft", "energy_above_hull_meV_per_atom": 0, "magnetic_order": "none"}, "notes_on_the_results": {"notes": ["Every transition is moved up by 1.26 eV, which makes the least direct gap 6.59 eV, as in HSE06. That is also its band gap.", "The transition across r²SCAN's least direct gap, at Γ, is forbidden or nearly so: its Kane energy 2|p|²/m is under 0.01 eV. The first transition at that point whose mean Kane energy is 1 eV or more lies 1.03 eV higher.", "Direct absorption that is under 1 per μm, but can still matter in a thick piece, begins at the least direct gap of 6.59 eV.", "Some polarisation reaches 1 per μm at 7.05 eV, and at 7.22 eV all of them do, a spread of 0.17 eV. By axis, it is first reached at 7.17 eV along a, 7.22 eV along b and 7.05 eV along c.", "Up to 14 eV, the mean ε₂, smoothed by 0.1 eV, has peaks of 0.90 at 8.7 eV and 2.3 at 10.6 eV."]}, "run_times": {"this_property": ["HSE06 single point with band energies (32 atoms, 3×3×3 k-mesh, bands at 5 k-points): 56 s on 16 vCPUs (Intel Xeon).", "r²SCAN single point with independent-particle optics (32 atoms, 60 k-points, 30-point k-mesh for the optics, 176 bands, k·p interpolation between the k-points): 3.0 min on 4 vCPUs (Intel Xeon).", "r²SCAN single point with independent-particle optics (32 atoms, 60 k-points, 1 k-point for the optics, 53 empty bands): 74 s on 4 vCPUs (Intel Xeon).", "Together these used 32 vCPU-minutes."]}}